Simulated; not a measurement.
{"formula": "Ti2CoAl", "space_group": "I4/mmm", "property": "electric field gradients and quadrupole couplings", "method": {"name": "r²SCAN", "program": "dft", "known_error": "In our tests on 74 crystals, none a known magnet or with a U, 83 quadrupole couplings lay typically 10% from the measured ones, but small ones can be far off, and in four salts with nearly degenerate d orbitals Fe's Mössbauer splittings were mostly 1.6 to 3 times too large."}, "notes": ["The gradients are for atoms at rest. Vzz is the tensor's principal value of largest size. A coupling is the size of eQVzz/h, for the isotope's tabulated quadrupole moment Q (Stone, IAEA, INDC(NDS)-0833, 2021). A site's number counts its element's sites in the structure's order.", "The remaining notes are on the crystal's structure and ground state.", "r²SCAN puts the magnetic metals Cr, Fe and Co too low in energy beside many of their compounds, so one that has been made can seem unstable, most of all where that element is among its competing phases.", "r²SCAN can give a metal moments that are too large, or that the real one lacks, and can choose the wrong order."], "caution": "Some of these results are doubtful; see the notes after them.", "structure": {"cell": {"a": 4.125, "c": 13.708}, "sites": [["Ti", "4c", 0, 0.5, 0], ["Ti", "4e", 0, 0, 0.1447], ["Co", "4d", 0, 0.5, 0.25], ["Al", "4e", 0, 0, 0.355]], "relaxed_in": "r²SCAN", "starting_structure": "a calculated one from the Alexandria database"}, "values": {"sites": {"Ti1": {"Vzz_1e21_V_per_m2": -2.74, "asymmetry": 0.16, "isotope": "49Ti", "quadrupole_coupling_size_MHz": 16.4, "highest_NQR_line_MHz": 3.5}, "Ti2": {"Vzz_1e21_V_per_m2": -0.61, "asymmetry": 0.04, "isotope": "49Ti", "quadrupole_coupling_size_MHz": 3.62, "highest_NQR_line_MHz": 0.775}, "Co": {"Vzz_1e21_V_per_m2": 0.87, "asymmetry": 0.0, "isotope": "59Co", "quadrupole_coupling_size_MHz": 8.88, "highest_NQR_line_MHz": 1.9}, "Al": {"Vzz_1e21_V_per_m2": -0.04, "asymmetry": 0.19, "Vzz_axis": "along c", "isotope": "27Al", "quadrupole_coupling_size_MHz": 0.156, "highest_NQR_line_MHz": 0.046}}}, "ground_state": {"method": "r²SCAN", "program": "dft", "energy_above_hull_meV_per_atom": 49, "magnetic_order": "ferrimagnetic"}, "notes_on_the_results": {"notes": ["By Löwdin's projections, Al's p orbital along the axis of Vzz holds 0.94 electrons, and the two across it 0.94 each on average. These counts move charge from anions to cations, so they compare only between sites with like neighbours, and to about 0.03 electron. In our tests an imbalance of under 0.2 electron followed the gradient poorly.", "At Ti1, Ti2 and Co, a coarser mesh of k-points may change the gradient by up to a quarter, or by 0.04 × 10²¹ V/m² where it is small.", "The gradients are those of the magnetic state, whose order, uneven filling of the orbitals or slight distortion can give a site a gradient or an asymmetry that the structure's symmetry forbids. Where it makes a site's atoms differ, the largest is given. Vzz runs from −2.74 to −2.36 at Ti1 and from −0.12 to +0.87 at Co. An NQR line leaves out the hyperfine field of that order, which would split it."]}, "run_times": {"this_property": ["r²SCAN single point with electric field gradients, 2 runs (16 atoms, spin-polarised): 4.1 min (392 k-points) and 6.0 min (768 k-points) on 4 vCPUs (Intel Xeon).", "r²SCAN single point (16 atoms, 392 k-points, spin-polarised): 4.1 min on 4 vCPUs (Intel Xeon).", "Together these used 57 vCPU-minutes."]}}